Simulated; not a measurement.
{"formula": "RhPS4", "space_group": "P-1", "property": "Seebeck coefficient against doping and temperature", "of": {"carriers": "electrons"}, "method": {"name": "Boltzmann equation at a constant relaxation time, on r²SCAN's bands with spin–orbit coupling and without rVV10", "program": "The DFT code and BoltzTraP2 26.3.1", "known_error": "In our only tests with gaps over 1 eV in r²SCAN, on three oxides and TiCoSb, whose gaps reach 2.2 eV, it fell short of all 14 measured coefficients, typically by a third."}, "notes": ["BoltzTraP2 interpolated the bands from 546 k-points that symmetry leaves distinct, and misses further points near the edges by about 1 meV.", "Each mass is that of one parabolic band with as many electrons and the same conductivity or Seebeck coefficient. Those are of the electrons alone, and count the undoped crystal's own among them.", "The values without an axis are for grains of all orientations side by side. In so low a symmetry the axes are the conductivity's principal ones, which are found anew at each doping and temperature.", "While one sign of carrier conducts, the coefficient depends on how the relaxation time changes with energy, and not on its length. The second set of values has scattering in proportion to the density of states, which in doped crystals missed measurements by more, nearly always falling short, and sometimes had the wrong sign.", "The highest power factor is sought among the dopings of 10¹⁷ to 10²¹ per cm³ that give the coefficient the carriers' own sign, and leave the Fermi level within 0.5 eV of the gap.", "Doping only moves the Fermi level in the static crystal's bands, which is crude at 10²¹ per cm³. Phonon drag and polarons are left out, and whether the crystal can be so doped or so heated isn't calculated.", "The remaining notes are on the crystal's structure and ground state.", "The gap in r²SCAN+rVV10 is typically 20 to 30% too narrow, by our tests."], "caution": "Some of these results are doubtful; see the notes after them.", "structure": {"cell": {"a": 5.853, "b": 6.547, "c": 6.853, "alpha": 94.74, "beta": 100.21, "gamma": 89.03}, "sites": [["Rh", "2i", 0.2281, 0.3879, 0.3859], ["P", "2i", 0.2944, 0.7308, 0.7339], ["S", "2i", 0.0581, 0.7283, 0.912], ["S", "2i", 0.0698, 0.7214, 0.457], ["S", "2i", 0.4329, 0.0853, 0.2534], ["S", "2i", 0.4613, 0.4455, 0.711]], "relaxed_in": "r²SCAN+rVV10", "starting_structure": "a calculated one from the Open Quantum Materials Database"}, "values": {"net_doping_per_cm3": [1e+18, 1e+19, 1e+20, 1e+21], "seebeck_coefficient_microvolt_per_K": {"300 K": [-615, -417, -229, -79], "600 K": [-712, -514, -318, -138], "900 K": [-715, -564, -367, -176]}, "seebeck_coefficient_with_scattering_by_density_of_states_microvolt_per_K": {"300 K": [-530, -334, -155, -21], "600 K": [-638, -440, -246, -74], "900 K": [-668, -500, -304, -119]}, "seebeck_coefficient_by_axis_microvolt_per_K": {"best conducting": {"300 K": [-613, -416, -228, -78], "600 K": [-708, -510, -314, -132], "900 K": [-721, -558, -361, -171]}, "second": {"300 K": [-612, -414, -226, -77], "600 K": [-712, -514, -318, -137], "900 K": [-702, -562, -365, -173]}, "third": {"300 K": [-631, -434, -243, -91], "600 K": [-732, -534, -338, -161], "900 K": [-730, -586, -389, -199]}}, "conductivity_over_relaxation_time_1e18_per_ohm_m_s": {"300 K": [0.024, 0.24, 2.3, 17], "600 K": [0.017, 0.17, 1.6, 13], "900 K": [0.013, 0.12, 1.2, 10]}, "conductivity_over_relaxation_time_by_axis_1e18_per_ohm_m_s": {"best conducting": {"300 K": [0.036, 0.36, 3.4, 26], "600 K": [0.025, 0.25, 2.4, 19], "900 K": [0.019, 0.18, 1.8, 15]}, "second": {"300 K": [0.027, 0.27, 2.5, 19], "600 K": [0.019, 0.19, 1.8, 15], "900 K": [0.015, 0.14, 1.3, 11]}, "third": {"300 K": [0.0084, 0.083, 0.82, 6.8], "600 K": [0.0068, 0.068, 0.67, 5.8], "900 K": [0.0058, 0.055, 0.55, 5.0]}}, "undoped_seebeck_coefficient_microvolt_per_K": {"900 K": 7}, "undoped_seebeck_coefficient_with_scattering_by_density_of_states_microvolt_per_K": {"900 K": -149}, "undoped_seebeck_coefficient_by_axis_microvolt_per_K": {"best conducting": {"900 K": 362}, "second": {"900 K": -659}, "third": {"900 K": -484}}, "undoped_conductivity_over_relaxation_time_1e18_per_ohm_m_s": {"900 K": 0.004}, "undoped_conductivity_over_relaxation_time_by_axis_1e18_per_ohm_m_s": {"best conducting": {"900 K": 0.0076}, "second": {"900 K": 0.003}, "third": {"900 K": 0.0014}}, "undoped_carriers_of_each_sign_per_cm3": {"900 K": 1.6e+17}, "fermi_level_above_the_conduction_band_bottom_eV": {"300 K": [-0.12, -0.06, 0.01, 0.11], "600 K": [-0.31, -0.19, -0.06, 0.08], "900 K": [-0.52, -0.34, -0.16, 0.04]}, "conductivity_mass_in_electron_masses": {"300 K": [1.2, 1.2, 1.2, 1.7], "600 K": [1.7, 1.7, 1.7, 2.1], "900 K": [2.3, 2.3, 2.3, 2.7]}, "seebeck_mass_in_electron_masses": {"300 K": [2.6, 2.6, 2.6, 2.8], "600 K": [2.7, 2.7, 2.7, 2.7], "900 K": [2.7, 2.7, 2.7, 2.6]}, "highest_power_factor_over_relaxation_time_1e10_W_per_m_K2_s": {"300 K": 14, "600 K": 27, "900 K": 33}, "doping_at_that_power_factor_per_cm3": {"300 K": 3e+20, "600 K": 6e+20, "900 K": 9e+20}, "seebeck_coefficient_at_that_power_factor_microvolt_per_K": {"300 K": -149, "600 K": -174, "900 K": -182}, "gap_of_these_bands_eV": 1.36}, "ground_state": {"method": "r²SCAN+rVV10", "program": "dft", "energy_above_hull_meV_per_atom": 81, "magnetic_order": "none"}, "notes_on_the_results": {"notes": ["The undoped crystal's own electrons and holes change the coefficient by 10 μV/K or more up to 10¹⁸ per cm³ at 900 K, and the second set's often at heavier doping and lower temperature too. Those values hang on the gap, and on giving electrons and holes the same relaxation time. r²SCAN usually makes a gap too narrow. HSE06 gives these bands a gap of 2.11 eV.", "The bands have a gap of 1.36 eV, against a gap of 1.36 eV without spin–orbit coupling.", "Within 0.3 eV of their bottom, the conduction bands have minima at a point near k = (0.39, 0.38, −0.33) (2 valleys), at the zone-boundary point k = (0, 0, 0.5) (one valley, 0.03 eV higher), at the zone-boundary point k = (0.5, 0.5, −0.5) (one valley, 0.16 eV higher) and at Γ (one valley, 0.20 eV higher). Here k is in the reciprocal axes of the conventional cell. Valleys with a barrier of under 15 meV between them count as one.", "The undoped values hang on the gap, and the coefficient above all on the assumption that electrons and holes have the same relaxation time. At 900 K the two sets disagree even in its sign, so the bands alone don't settle it. At 300 and 600 K the gap is too wide for the sums to give them.", "The remaining notes are on the crystal's structure and ground state.", "The crystal lies 81 meV per atom above another structure of this formula, one from our own calculations in space group C2/m."]}, "run_times": {"this_property": ["r²SCAN single point (12 atoms, 36 k-points): 8 s on 4 vCPUs (AMD EPYC).", "r²SCAN single point (12 atoms, 160 k-points): 8 s on 16 vCPUs (AMD EPYC).", "r²SCAN single point with band energies, 3 runs (12 atoms, 36 k-points): from 7 s (bands at 60 k-points) to 10 s (bands at 155 k-points) on 16 vCPUs (AMD EPYC), summing to 25 s.", "r²SCAN+SOC single point with band energies, 3 runs (12 atoms, 36 k-points): from 35 s (bands at 200 k-points) to 65 s (bands at 304 k-points) on 16 vCPUs (Intel Xeon), summing to 2.3 min.", "BoltzTraP2, band interpolation and Boltzmann transport (12 atoms, 11 bands, 546 irreducible k-points): 12 s on 4 vCPUs (Intel Xeon).", "BoltzTraP2, band interpolation and search for valleys (12 atoms, 11 bands, 546 irreducible k-points): 7 s on 4 vCPUs (AMD EPYC).", "Together these used 47 vCPU-minutes."]}}